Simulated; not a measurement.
{"formula": "K2SmMoO4(PO4)", "space_group": "Ibca", "property": "Bader charges", "method": {"name": "r²SCAN, with Bader's analysis of the density", "program": "our DFT code", "known_error": "In our tests on ten compounds of lanthanides with 4f in the core, our DFT code's charge on the lanthanide was 0.03 to 0.08 e higher than VASP's, and no other element's differed by more."}, "notes": ["Sites are numbered by element in the order of the structure's list, and are given only where an element's atoms differ by 0.05 e or more.", "A Bader charge is not an oxidation state: in a salt it's usually smaller, and in an alloy it also counts how the atoms share the space.", "Our own script averages the atoms' charges, and gives any maximum of the density on a bond between two like atoms of a non-metal or metalloid to those atoms.", "The remaining notes are on the crystal's structure and ground state.", "Sm is calculated as trivalent, with its 4f electrons held in the core, so their moment and levels are left out. Its PAW file is pslibrary's, regenerated with an added f projector that was set by agreement with VASP.", "Sm's empty 4f level may really lie below the conduction band, and narrow the gap.", "The gap in r²SCAN is usually too narrow, unless a real 4f level lies inside it."], "values": {"mean_charges_e": {"K": 0.89, "Sm": 2.3, "Mo": 2.7, "P": 3.87, "O": -1.33}, "charges_of_unlike_sites_e": {"O1": -1.06, "O2": -1.56, "O3": -1.14, "O4": -1.57}, "mean_basin_volumes_Å3": {"K": 20.8, "Sm": 14.5, "Mo": 11.5, "P": 2.8, "O": 17.5}}, "structure": {"cell": {"a": 7.016, "b": 12.304, "c": 19.767}, "sites": [["K", "16f", 0.0324, 0.0788, 0.1556], ["Sm", "8d", 0.25, 0.325, 0], ["Mo", "8e", 0, 0.25, 0.3328], ["P", "8d", 0.25, 0.0705, 0], ["O", "16f", 0.0541, 0.1363, 0.7829], ["O", "16f", 0.0796, 0.1494, 0.0091], ["O", "16f", 0.2052, 0.2211, 0.3835], ["O", "16f", 0.2284, 0.0036, 0.5618]], "relaxed_in": "r²SCAN", "starting_structure": "a measured one from the Crystallography Open Database"}, "ground_state": {"method": "r²SCAN", "program": "our DFT code", "energy_above_hull_meV_per_atom": 0, "magnetic_order_without_4f_moments": "none"}, "run_times": {"this_property": ["Our DFT code, r²SCAN single point with Bader charges (52 atoms, 48 k-points): 48 s on 16 vCPUs (AMD EPYC)."]}}